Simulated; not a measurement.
{"formula": "NiTeS2", "space_group": "R-3m", "property": "orbital make-up of the electronic states", "method": {"name": "r²SCAN, with Löwdin's projections of the states", "program": "our DFT code", "known_error": "In our tests on 61 crystals, our DFT code and VASP agreed within 0.05 eV on a centre and 1 point on a share nine times in ten, but another choice of orbitals often changes a share by 10 to 60% of itself, and typically moves a centre by 0.1 eV, or by 0.3 for an early metal's d and 0.7 for a metal's p."}, "notes": ["Our DFT code projects the states on free atoms' orbitals, made orthogonal by Löwdin's method, and our own script averages over energy, so counts and shares are approximate.", "A shell's centre is the mean energy of the middle 80% of its filled states, over all its element's atoms, and its marks are the means around their 10% and 90% points. Its count includes its share of the bonds, so a formally empty shell has one too.", "Energies are from the Fermi level, and states are counted down to −12 eV, or −17 for Te 5s, Te 5p and S 3p. A shell may have gaps between its marks, so its centre is a mean and needn't be a level. Weight in a distant band can pull a mark far out, and the centre too.", "Densities of states are of both spins, and are converged to about 5%, except beside narrow peaks and in dips. Those at the Fermi level are averaged over about 0.1 eV, so beside a steep edge they take in its tail.", "The rest of the states lies in shells that aren't named, such as most elements' outer s, or in no orbital, as between the atoms. Most metals' empty p shells aren't projected on, so their neighbours' counts and shares take in part of that weight.", "These states are calculated without spin–orbit coupling, which would split Te 5p.", "The remaining notes are on the crystal's structure and ground state.", "Without a U, r²SCAN can turn an insulating sulfide or selenide with moments into a metal, as r²SCAN did GaV₄S₈ in our tests, though most such metals had no gap in HSE06 either.", "r²SCAN can give a metal moments that are too large, or that the real one lacks, and can choose the wrong order."], "structure": {"cell": {"a": 3.481, "c": 22.796}, "sites": [["Ni", "3a", 0, 0, 0], ["Te", "3b", 0, 0, 0.5], ["S", "6c", 0, 0, 0.3855]], "relaxed_in": "r²SCAN", "starting_structure": "a calculated one from the Alexandria database"}, "values": {"filled_shells": {"Ni 3d": {"electrons_per_atom": 8.5, "centre_eV": -2.71, "lower_mark_eV": -4.8, "upper_mark_eV": -1.3}, "Te 5s": {"electrons_per_atom": 2.0, "centre_eV": -11.21, "lower_mark_eV": -14.0, "upper_mark_eV": -5.3}, "Te 5p": {"electrons_per_atom": 3.7, "centre_eV": -3.27, "lower_mark_eV": -7.8, "upper_mark_eV": -0.5}, "S 3p": {"electrons_per_atom": 4.6, "centre_eV": -3.78, "lower_mark_eV": -6.5, "upper_mark_eV": -1.0}}, "states_at_the_fermi_level_per_eV_per_atom": 0.47, "mean_states_per_eV_per_atom_in_ranges_from_the_fermi_level": {"−1.5 to 0 eV": 0.61, "−0.3 to 0 eV": 0.53, "0 to 0.3 eV": 0.47, "0 to 1.5 eV": 0.5}, "shares_at_the_fermi_level_percent": {"S 3p": 41, "Te 5p": 34, "Ni 3d": 20, "Te 5s": 2, "the rest": 4}, "states_at_the_fermi_level_per_eV_per_atom_of_its_element": {"Ni 3d": 0.37, "Te 5s": 0.039, "Te 5p": 0.64, "S 3p": 0.38}}, "ground_state": {"method": "r²SCAN", "program": "our DFT code", "energy_above_hull_meV_per_atom": 120, "magnetic_order": "antiferromagnetic"}, "notes_on_the_results": {"notes": ["Within 1.5 eV of the Fermi level the density of states, per eV and atom and averaged over about 0.1 eV, is highest (0.88) at the lower end of that range. Within 1.5 eV of the Fermi level it is lowest (0.34) at +0.40 eV."]}, "run_times": {"this_property": ["Our DFT code, r²SCAN single point with density of states (8 atoms, 726 k-points, 3,971-point k-mesh for the density of states, spin-polarised): 1.9 min on 16 vCPUs (AMD EPYC)."]}}